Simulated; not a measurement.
{"formula": "CuTiPSe5", "space_group": "P-1", "property": "point defect", "of": {"defect": "Pr on Cu's site", "site": ["Cu", "2i", 0.0355, 0.3471, 0.3714]}, "method": {"name": "HSE06 supercell at one k-point, with the atoms held where r²SCAN+rVV10 left them after a search in PBEsol, and corrected for its size, with the 4f electrons of Pr held in the core, as many as Pr³⁺ has", "program": "VASP 6.6.1, with our DFT code for the band gap and the permittivities, and pydefect 0.10.1 for the correction", "known_error": "This sort of defect wasn't checked systematically, but donors' levels deeper than 0.1 eV were 0.3 eV from measured ones on average, and anion vacancies' 0.5 eV; any level at which the 4f shell of Pr gains or loses an electron is missing, and so is any charge that needs one."}, "notes": ["Charges from +2 to 0 were calculated, in a supercell of 96 atoms whose images lie 11.4 Å apart. There, at one mean-value k-point, away from Γ, VASP relaxed eleven defect structures with PBEsol, and then, with r²SCAN+rVV10, the best at each charge that the defect held. A relaxation stops, often at its first step in the second functional, once it is predicted to gain under 4 meV more in the first or 8 meV in the second, and that gain is counted. One that runs out of steps may have up to 50 meV left. The size correction (after Kumagai and Oba) uses a static permittivity of 6.7 to 19.0 by axis, from our DFT code's perturbation theory with r²SCAN. That functional gives this crystal a direct gap of only 0.40 eV, so the permittivity is a rough one, from a coarse k-mesh that avoids the points of high symmetry. Of two sites it is on the one that is lowest at a charge of +2, by 1.55 eV in PBEsol. Its other charges were started only there, and on another site its levels may differ.", "The remaining notes are on the crystal's structure and ground state.", "r²SCAN+rVV10 puts Cu's and Ag's filled d levels too high, so such a compound's gap is typically 0.6 to 1.1 eV too narrow, and can close."], "caution": "Some of these results are doubtful; see the notes after them.", "structure": {"cell": {"a": 7.29, "b": 7.202, "c": 15.276, "alpha": 78.32, "beta": 89.96, "gamma": 76.75}, "sites": [["Cu", "2i", 0.0355, 0.3471, 0.3714], ["Cu", "2i", 0.447, 0.732, 0.8628], ["Ti", "2i", 0.2256, 0.4997, 0.4998], ["Ti", "2i", 0.2727, 0.5028, 0.9999], ["P", "2i", 0.0649, 0.2148, 0.1554], ["P", "2i", 0.4636, 0.6578, 0.6478], ["Se", "2i", 0.0088, 0.4596, 0.8848], ["Se", "2i", 0.0616, 0.2289, 0.529], ["Se", "2i", 0.0925, 0.0806, 0.2943], ["Se", "2i", 0.1534, 0.8667, 0.9257], ["Se", "2i", 0.2516, 0.5549, 0.3283], ["Se", "2i", 0.275, 0.4438, 0.6717], ["Se", "2i", 0.3191, 0.1395, 0.0716], ["Se", "2i", 0.4122, 0.8996, 0.7113], ["Se", "2i", 0.4393, 0.7597, 0.4997], ["Se", "2i", 0.4754, 0.612, 0.1003]], "relaxed_in": "r²SCAN+rVV10", "starting_structure": "a guess, made by putting other elements into another crystal's structure, and relaxing or resizing it with learned potentials"}, "values": {"stable_charges": null, "transition_levels": null}, "ground_state": {"method": "r²SCAN+rVV10", "program": "our DFT code", "energy_above_hull_meV_per_atom": 0, "magnetic_order": "none"}, "notes_on_the_results": {"notes": ["VASP then ran HSE06 on four of the defect's structures and on the perfect cell, with the atoms held. Those are the states that were stable in r²SCAN or might become so, and the hybrid hasn't tested any other charge. The valence-band top is the perfect cell's highest level, moved by r²SCAN's step from its k-point to the true top, and the gap of 0.9 eV is HSE06's by our DFT code.", "Its levels in HSE06 aren't settled, since not every run finished soundly.", "Counting from the valence-band top, the study from r²SCAN+rVV10's energies, in the same gap, has (+2/+1) at 0.18 eV; (+1/0) not settled.", "These further numbers aren't settled. By HSE06's own states, at +2 and +1, (+2/+1) lies 0.05 eV above the valence-band top."]}, "run_times": {"this_property": ["Our DFT code, r²SCAN single point, 2 runs (32 atoms): 12 s (16 k-points) and 31 s (60 k-points) on 16 vCPUs (AMD EPYC).", "Our DFT code, r²SCAN single point with band energies, 3 runs (32 atoms): from 21 s (24 k-points, bands at 4 k-points) to 87 s (36 k-points, bands at 134 k-points) on 16 vCPUs, summing to 2.4 min.", "Our DFT code, HSE06 single point with band energies (32 atoms, 12 k-points, bands at 2 k-points): 5.8 min on 32 vCPUs (Intel Xeon).", "Our DFT code, HSE06 single point (32 atoms, 12 k-points): 4.2 min on 32 vCPUs (Intel Xeon).", "Our DFT code, r²SCAN DFPT permittivity and Born charges with their ground state (32 atoms, 12 k-points): 32 min on 16 vCPUs (AMD EPYC).", "Our DFT code, r²SCAN DFPT Γ-point phonons with their ground state (32 atoms, 12 k-points): 2.6 min on 16 vCPUs (AMD EPYC).", "pydefect, finite-size charge corrections, 17 runs: 2 to 5 s each on 4 vCPUs, summing to 44 s.", "Its runs, timed or not, include those on the perfect crystal, and the semilocal search for the defect's structures."]}}